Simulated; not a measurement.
{"formula": "SrNiZn11", "space_group": "C2/m", "property": "electric field gradients and quadrupole couplings", "method": {"name": "r²SCAN", "program": "our DFT code", "known_error": "In our tests on 74 crystals, 83 quadrupole couplings of various elements lay typically 10% from the measured ones, and within 25% four times in five, though small ones can be far off."}, "notes": ["The gradients are for atoms at rest. Vzz is the tensor's principal value of largest size. A coupling is the size of eQVzz/h, for the isotope's tabulated quadrupole moment Q (Stone, IAEA, INDC(NDS)-0833, 2021). A site's number counts its element's sites in the structure's order.", "The gradient at Ni is less sure than the known error says. In our repeats of gradients over 0.3 × 10²¹ V/m² that passed our other checks, our DFT code's and VASP's sizes differed by over a quarter at 17 of 48 sites of Ni and 12 of 44 of Ir, against 4% of all others."], "caution": "Some of these results are doubtful; see the notes after them.", "values": {"sites": {"Sr": {"Vzz_1e21_V_per_m2": 2.71, "asymmetry": 0.87, "isotope": "87Sr", "quadrupole_coupling_size_MHz": 20.0, "highest_NQR_line_MHz": 3.12}, "Ni": {"Vzz_1e21_V_per_m2": -1.0, "asymmetry": 0.21, "isotope": "61Ni", "quadrupole_coupling_size_MHz": 3.92, "highest_NQR_line_MHz": 1.97}, "Zn1": {"Vzz_1e21_V_per_m2": -4.54, "asymmetry": 0.27, "Vzz_axis": "along a (towards a neighbouring Ni)", "isotope": "67Zn", "quadrupole_coupling_size_MHz": 13.4, "highest_NQR_line_MHz": 3.96}, "Zn2": {"Vzz_1e21_V_per_m2": 1.25, "asymmetry": 0.45, "Vzz_axis": "at 86° to its shortest bond (to Zn)", "isotope": "67Zn", "quadrupole_coupling_size_MHz": 3.68, "highest_NQR_line_MHz": 1.07}, "Zn3": {"Vzz_1e21_V_per_m2": -2.99, "asymmetry": 0.88, "Vzz_axis": "along its bonds to Ni and Zn", "isotope": "67Zn", "quadrupole_coupling_size_MHz": 8.81, "highest_NQR_line_MHz": 2.37}, "Zn4": {"Vzz_1e21_V_per_m2": 2.6, "asymmetry": 0.71, "Vzz_axis": "at 79° to its shortest bond (to Zn)", "isotope": "67Zn", "quadrupole_coupling_size_MHz": 7.68, "highest_NQR_line_MHz": 2.13}}}, "structure": {"cell": {"a": 4.999, "b": 12.623, "c": 6.81, "beta": 111.09}, "sites": [["Sr", "2a", 0, 0, 0], ["Ni", "2d", 0, 0.5, 0.5], ["Zn", "2c", 0, 0, 0.5], ["Zn", "4e", 0.25, 0.25, 0], ["Zn", "8j", 0.1089, 0.3876, 0.2337], ["Zn", "8j", 0.1937, 0.1739, 0.3612]], "relaxed_in": "r²SCAN", "starting_structure": "a calculated one from the Alexandria database"}, "ground_state": {"method": "r²SCAN", "program": "our DFT code", "energy_above_hull_meV_per_atom": 67, "magnetic_order": "none"}, "notes_on_the_results": {"notes": ["At Sr and Ni, a coarser mesh of k-points may change the gradient by up to a quarter, or by 0.04 × 10²¹ V/m² where it is small.", "Where the asymmetry is near 1, Vzz's sign and axis say little."]}, "run_times": {"this_property": ["Our DFT code, r²SCAN single point with electric field gradients, 2 runs (13 atoms): 33 s (450 k-points) and 55 s (1,029 k-points) on 16 vCPUs (Intel Xeon)."]}}